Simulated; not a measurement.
{"formula": "Ca3SiO5", "space_group": "R3m", "property": "point defect", "of": {"defect": "O vacancy", "site": ["O", "3a", 0, 0, 0.945]}, "method": {"name": "DD-RSH-CAM supercell at one k-point, with the atoms held where r²SCAN left them after a search in PBEsol, and corrected for its size", "program": "VASP 6.6.1, with our DFT code for the band gap and the permittivities, and pydefect 0.10.1 for the correction", "known_error": "Seven anion vacancies' levels were 0.2 eV from measured ones on average."}, "notes": ["Charges from +2 to 0 were calculated, in a supercell of 108 atoms whose images lie 11.7 Å apart. There, at one mean-value k-point, away from Γ, VASP relaxed seven defect structures with PBEsol, and then, with r²SCAN, the best at each charge that the defect held. A relaxation stops, often at its first step in the second functional, once it is predicted to gain under 4 meV more in the first or 8 meV in the second, and that gain is counted. One that runs out of steps may have up to 50 meV left. The size correction (after Kumagai and Oba) uses a static permittivity of 8.9 to 10.8 by axis. Of three sites it is on the one that is lowest at a charge of +2, by 0.30 and 0.38 eV in PBEsol. Its other charges were started only there, and on another site its levels may differ. Of the nine sites that O has, only three were calculated.", "In our tests on nine oxides of Zn, Cd or main-group metals, DD-RSH-CAM's gap was always wider than the measured one, by 0.7 eV on average. So this gap may be too wide, and levels may lie nearer one edge or both than is given.", "The remaining notes are on the crystal's structure and ground state.", "The gap in r²SCAN is typically 20 to 30% too narrow, by our tests."], "caution": "Some of these results are doubtful; see the notes after them.", "values": {"host_band_gap_eV": 6.67, "stable_charges": [2, 1, 0], "further_charges_may_be_stable": true, "transition_levels": [{"charges": "+2/+1", "above_valence_band_eV": 4.51, "below_conduction_band_eV": 2.15}, {"charges": "+1/0", "above_valence_band_eV": 5.7, "below_conduction_band_eV": 0.96}]}, "structure": {"cell": {"a": 7.118, "c": 25.142}, "sites": [["Ca", "9b", 0.1505, 0.8495, 0], ["Ca", "9b", 0.1663, 0.8337, 0.7769], ["Ca", "9b", 0.1828, 0.8172, 0.5547], ["Si", "3a", 0, 0, 0.2239], ["Si", "3a", 0, 0, 0.4379], ["Si", "3a", 0, 0, 0.6587], ["O", "3a", 0, 0, 0.059], ["O", "3a", 0, 0, 0.1595], ["O", "3a", 0, 0, 0.3721], ["O", "3a", 0, 0, 0.5928], ["O", "3a", 0, 0, 0.8294], ["O", "3a", 0, 0, 0.945], ["O", "9b", 0.1239, 0.8761, 0.6815], ["O", "9b", 0.125, 0.875, 0.4599], ["O", "9b", 0.208, 0.792, 0.9109]], "relaxed_in": "r²SCAN", "starting_structure": "a calculated one from the Materials Project"}, "ground_state": {"method": "r²SCAN", "program": "our DFT code", "energy_above_hull_meV_per_atom": 52, "magnetic_order": "none"}, "notes_on_the_results": {"notes": ["The perfect crystal gains by a distortion that a defect or a carrier set off in another calculation, so it is probably unstable at 0 K, and these numbers are for the undistorted form.", "VASP then ran DD-RSH-CAM on three of the defect's structures and on the perfect cell, with the atoms held. Those are the states that were stable in r²SCAN or might become so, and the hybrid hasn't tested any other charge. The valence-band top is the perfect cell's highest level, moved by r²SCAN's step from its k-point to the true top, and the gap of 6.7 eV is DD-RSH-CAM's by our DFT code. DD-RSH-CAM's share of exact exchange falls from 100% at short range to 33% at long range, which is the inverse of the crystal's electronic permittivity, and is half way between at 0.3 Å.", "As the Fermi level rises through the gap, the defect's charge goes from +2 to +1, then 0. (+2/+1) lies 4.51 eV above the valence-band top and 2.15 eV below the conduction-band bottom. (+1/0) lies 5.70 eV above the valence-band top and 0.96 eV below the conduction-band bottom. No negative state was found to be stable in the gap.", "Counting from the valence-band top, the study from r²SCAN's energies, in HSE06's gap of 4.8 eV, has (+2/+1) at 3.20 eV; (+1/0) at 4.32 eV. That puts (+2/+1) 1.62 eV and (+1/0) 0.50 eV below HSE06's conduction-band bottom.", "At a charge of +2, its 6 nearest Ca (at first 2.31 to 2.34 Å away) move about 0.2 Å outwards, and its 3 nearest O (at first 2.70 Å away) move about 0.2 Å inwards. At a charge of +1, with one unpaired electron and 73% of the atoms' spin on six Ca and one O, its 6 nearest Ca (at first 2.31 to 2.34 Å away) move about 0.1 Å outwards, and its 3 nearest O (at first 2.70 Å away) move about 0.05 Å inwards. At a charge of 0, its 6 nearest Ca (at first 2.31 to 2.34 Å away) move about 0.05 Å outwards, and its 3 nearest O (at first 2.70 Å away) move by under 0.05 Å on average.", "No run was made at a negative charge, since the search stops where PBEsol shows no level of the defect's own for more electrons, so such a state isn't ruled out.", "The remaining notes are on the crystal's structure and ground state.", "Another structure of this formula, one from the Materials Project in space group P-1, lies 36 meV per atom below the crystal."]}, "run_times": {"this_property": ["Our DFT code, r²SCAN DFPT permittivity and Born charges with their ground state (27 atoms, 25 k-points, further k-points of its own for the field's response): 17 s on 16 vCPUs (AMD EPYC).", "Our DFT code, RPA@r²SCAN dielectric matrix at one q-point with its ground state (27 atoms, 4 k-points, 1,534 empty bands, 150 eV screening cutoff): 45 s on 16 vCPUs (AMD EPYC).", "Our DFT code, DD-RSH-CAM single point (27 atoms, 16 k-points): 46 s on 16 vCPUs (AMD EPYC).", "Our DFT code, r²SCAN single point (27 atoms, 25 k-points): 12 s on 4 vCPUs (AMD EPYC).", "Our DFT code, HSE06 single point (27 atoms, 16 k-points): 40 s on 16 vCPUs (AMD EPYC).", "Our DFT code, r²SCAN single point with band energies (27 atoms, 4×4×4 k-mesh, bands at 4 k-points): 22 s on 4 vCPUs (AMD EPYC).", "Our DFT code, r²SCAN DFPT Γ-point phonons, permittivity and Born charges with their ground state (27 atoms, 25 k-points, further k-points of its own for the field's response): 68 s on 16 vCPUs (AMD EPYC).", "pydefect, finite-size charge corrections, 9 runs: 2 to 3 s each on 4 vCPUs, summing to 22 s.", "Its runs, timed or not, include those on the perfect crystal, and the semilocal search for the defect's structures."]}}